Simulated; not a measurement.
{"formula": "CuInHfSeS2", "space_group": "Cmcm", "property": "lattice thermal conductivity", "of": {"temperature_K": 300}, "method": {"name": "harmonic phonons by finite displacements in r²SCAN", "program": "Our DFT code for the forces and phonopy 4.13 for the interpolation, with our own scripts for the force constants and sums", "known_error": "In our tests of r²SCAN, 11 of 136 crystals with a measured structure had an imaginary mode, and in 7 crystals whose lowest mode was at 20i to 73i cm⁻¹, VASP's lay within 9 cm⁻¹ of it."}, "notes": ["Wavevectors q are in the reciprocal axes of the conventional cell. After ≡ comes the shortest equivalent one.", "The values leave out spin–orbit coupling.", "The remaining notes are on the crystal's structure and ground state.", "r²SCAN puts Cu's and Ag's filled d levels too high, so such a compound's gap is typically 0.6 to 1.1 eV too narrow, and can close."], "values": {"conductivity_W_per_m_K": null}, "structure": {"cell": {"a": 3.715, "b": 14.321, "c": 9.993}, "sites": [["Cu", "4c", 0, 0.4604, 0.25], ["In", "4c", 0, 0.7548, 0.25], ["Hf", "4a", 0, 0, 0], ["Se", "4c", 0, 0.072, 0.25], ["S", "8f", 0, 0.3815, 0.0532]], "relaxed_in": "r²SCAN", "starting_structure": "a calculated one from the Open Quantum Materials Database"}, "ground_state": {"method": "r²SCAN", "program": "our DFT code", "energy_above_hull_meV_per_atom": 105, "magnetic_order": "none"}, "notes_on_the_results": {"notes": ["No conductivity was calculated, since the Boltzmann equation needs every phonon to be real.", "There are imaginary modes at 3 of the 6 wavevectors that were calculated. The lowest calculated mode is 15i cm⁻¹ at the zone-boundary point q = (1, 0, 0) ≡ (0, 1, 0). It has 42% of its kinetic energy on Hf, 23% on In, 15% on Se and 11% on S, and moves the atoms mostly along c. So the crystal would probably distort at 0 K, unless zero-point motion prevents it. Heat can make such a structure stable, which harmonic phonons can't show."]}, "run_times": {"this_property": ["Our DFT code, r²SCAN single point, 57 runs: from 31 s (12 atoms, 256 k-points) to 2.6 min (24 atoms, 128 k-points) on 16 vCPUs, summing to 83 min.", "Our DFT code, r²SCAN DFPT permittivity and Born charges with their ground state (12 atoms, 120 k-points, 810-point k-mesh for the density and further k-points of its own for the field's response): 2.8 min on 16 vCPUs (Intel Xeon).", "phonopy, phonon spectrum and thermal properties from given force constants (12 atoms): 4 s on 4 vCPUs (AMD EPYC).", "phonopy, phonon density of states from given force constants (12 atoms): 3 s on 4 vCPUs (AMD EPYC).", "Together these used 23 vCPU-hours."]}}